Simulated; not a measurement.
{"subject": "Segregation of Al to the coincidence interface of Mo(110) with TiN(001)", "series": ["Guests at the coincidence interface of Mo(110) with TiN(001), in which the guest changes", "Al at the interfaces of Mo (bcc), in which the other material or the faces that meet changes"], "method": "Plane-wave PAW r²SCAN, at a cutoff of 510 eV, with no spin–orbit coupling, zero-point energy or entropy. The periodic cell has 150 sites and one guest for every 0.84 nm² of the interface, 8.2 Å from its images. Its size is fixed, and its second interface, whose atoms are held, is 13.4 Å away across the Mo. The learned potential PET-MAD proposed forms at the interface from 26 starts. r²SCAN relaxed 10 of those forms, mostly the likeliest to be lowest. The perfect crystal, in a cell of 128 sites, was searched likewise. The starts had the guest both on sites and in holes, and an atom that it replaces goes to the perfect crystal. A guest beside a vacancy wasn't tried, and a large one may lie lower there. Nor was it tried on the sites of the TiN or inside that, where it may lie lower. Relaxations ran to 0.015 eV/Å, looser than the program's default, on 5 k-points with a Gaussian smearing of 0.25 eV. Each energy is a single point on 30 k-points, at a smearing of 0.15 eV, with a search for lower electronic states, extrapolated to no smearing. In those the program solves a few k-points and interpolates to the rest, which isn't its default, and the search's trials take a coarser mesh. The other cells' meshes are about as dense. The other methods are such single points on r²SCAN's lowest structures, scaled to their own volume of Mo: PBEsol (480 eV, lengths × 0.9932) and RPBE (480 eV, lengths × 1.008). Neighbours are an element's atoms up to 1.25 times as far as its nearest. A Bader charge is left out where the program warned that the basins are ill-defined. A segregation energy is a form's energy less that of the guest's lowest form in the perfect crystal, so a negative one means that the interface binds it. Whether the guest would dissolve or precipitate isn't tested.", "known_errors": "In our tests on 6 cases at interfaces, twice the area moved the lowest segregation energy by 0.04 eV on average (8% of the mean size, and at most 0.11 eV), and the change in the work of separation by 0.07 eV on average (8% of the mean size, and at most 0.18 eV). Harder searches on other potentials found a form over 0.05 eV lower, in the bulk or at the interface, in none of 20 random cases, and on the faces in 4 of 20. None of those tests had a compound wire or SiO2. ", "lab_check": "Too few measurements could be compared to pass or fail our segregation energies at interfaces. Against the only one, a loosely measured enthalpy at Al's interface with Al₂O₃, r²SCAN bound the guest too weakly, by 57% of the measured size.", "clean_interface": {"method": "r²SCAN", "surface_cells_of_wire_and_partner": [12, 10], "angle_between_their_shortest_lattice_vectors_deg": 26.2, "wire_strain_percent": 0, "partner_principal_strains_percent": [-1.9, -4.1], "wire_thickness_A": 13.4, "partner_thickness_A": 8.8, "wire_atoms_in_a_full_layer": 12, "wire_atoms_added_at_the_interface": -2, "wires_outer_layers": [{"atoms": 10, "spacing_from_the_partners_first_layer_A": 2.15}], "pairs_across_the_interface": {"Mo-N": {"shortest_A": 2.19, "within_2.7_A": {"pairs_per_nm2": 11.9, "mean_A": 2.21}}, "Mo-Ti": {"shortest_A": 2.7, "within_3.77_A": {"pairs_per_nm2": 47.5, "mean_A": 2.96}}}, "parted_face": "The faces keep the interface's own arrangement or number of atoms, so they aren't both perfect.", "work_of_adhesion_against_a_perfect_face_J_m2": 2.2, "work_of_parting_one_layer_within_the_wire_J_m2": 5.0, "found_by": "learned potentials' searches over translations and the number of the wire's atoms, with the lowest forms relaxed in r²SCAN. The orientation and termination were chosen, and the interface was kept sharp."}, "in_the_perfect_crystal": [{"form": "in place of Mo", "r²SCAN": {"site_without_the_guest": {"neighbours": "14 Mo at a mean 2.91 Å", "Voronoi_volume_A3": 15.6}, "guest_to_neighbours_A": {"Mo": [2.76, 2.76, 2.76, 2.76, 2.76, 2.76, 2.76, 2.76, 3.11, 3.11, 3.11, 3.11, 3.11, 3.11]}, "guest_Voronoi_volume_A3": 15.9, "largest_move_of_the_host_A": 0.04, "guest_Bader_charge_e": 1.03}}], "at_the_interface": [{"form": "in place of Mo, 3.3 Å from the plane", "such_places_per_nm2": 2.37, "r²SCAN": {"site_without_the_guest": {"neighbours": "13 Mo at a mean 2.89 Å", "Voronoi_volume_A3": 15.9}, "guest_to_neighbours_A": {"Mo": [2.62, 2.66, 2.69, 2.74, 2.75, 2.77, 2.8, 3.04, 3.04, 3.1, 3.1, 3.1, 3.13]}, "guest_Voronoi_volume_A3": 16.0, "largest_move_of_the_host_A": 0.05, "guest_Bader_charge_e": 1.08, "segregation_energy_eV": -0.03}}, {"form": "in place of Mo, 3.3 Å from the plane", "such_places_per_nm2": 2.37, "r²SCAN": {"site_without_the_guest": {"neighbours": "14 Mo at a mean 2.93 Å", "Voronoi_volume_A3": 16.1}, "guest_to_neighbours_A": {"Mo": [2.73, 2.75, 2.75, 2.77, 2.78, 2.79, 2.83, 2.86, 2.93, 3.03, 3.12, 3.14, 3.17, 3.29]}, "guest_Voronoi_volume_A3": 16.2, "largest_move_of_the_host_A": 0.07, "guest_Bader_charge_e": 0.96, "segregation_energy_eV": 0.03}}, {"form": "in place of Mo, 3.2 Å from the plane", "such_places_per_nm2": 2.37, "r²SCAN": {"site_without_the_guest": {"neighbours": "12 Mo at a mean 2.88 Å", "Voronoi_volume_A3": 16.6}, "guest_to_neighbours_A": {"Mo": [2.69, 2.72, 2.72, 2.75, 2.76, 2.76, 2.77, 2.86, 3.1, 3.11, 3.12, 3.22]}, "guest_Voronoi_volume_A3": 16.8, "largest_move_of_the_host_A": 0.11, "segregation_energy_eV": 0.03}}, {"form": "interstitial, 1.7 Å from the plane", "such_places_per_nm2": 1.19, "r²SCAN": {"nearest_site_of_the_clean_cell_A": 2.14, "guest_to_neighbours_A": {"Mo": [2.48, 2.48, 2.49, 2.49, 2.58, 2.58, 2.76, 2.76], "Ti": [2.58], "N": [3.41, 3.41, 3.44, 3.44]}, "guest_Voronoi_volume_A3": 13.4, "largest_move_of_the_host_A": 0.35, "guest_Bader_charge_e": 1.05, "segregation_energy_eV": 0.08}}, {"form": "in place of Mo, 3.3 Å from the plane (the tightest site)", "such_places_per_nm2": 2.37, "r²SCAN": {"site_without_the_guest": {"neighbours": "12 Mo at a mean 2.86 Å", "Voronoi_volume_A3": 15.7}, "guest_to_neighbours_A": {"Mo": [2.61, 2.65, 2.67, 2.69, 2.75, 2.78, 2.78, 2.94, 3.0, 3.04, 3.08, 3.1]}, "guest_Voronoi_volume_A3": 15.7, "largest_move_of_the_host_A": 0.26, "guest_Bader_charge_e": 0.98, "segregation_energy_eV": 0.1}}, {"form": "in place of Mo, 3.3 Å from the plane", "such_places_per_nm2": 2.37, "r²SCAN": {"site_without_the_guest": {"neighbours": "13 Mo at a mean 2.89 Å", "Voronoi_volume_A3": 15.9}, "guest_to_neighbours_A": {"Mo": [2.71, 2.71, 2.73, 2.74, 2.74, 2.79, 2.79, 2.8, 3.07, 3.07, 3.1, 3.12, 3.2]}, "guest_Voronoi_volume_A3": 16.1, "largest_move_of_the_host_A": 0.08, "guest_Bader_charge_e": 0.93, "segregation_energy_eV": 0.12}}, {"form": "in place of Mo, 1.1 Å from the plane (the roomiest site)", "such_places_per_nm2": 2.37, "r²SCAN": {"site_without_the_guest": {"Voronoi_volume_A3": 17.2}, "guest_to_neighbours_A": {"N": [2.13], "Mo": [2.67, 2.83, 2.84, 2.88, 2.91, 3.07], "Ti": [2.75, 2.96, 3.0, 3.15]}, "guest_Voronoi_volume_A3": 17.2, "largest_move_of_the_host_A": 0.13, "guest_Bader_charge_e": 0.79, "segregation_energy_eV": 0.34}}], "lowest_form": {"segregation_energy_eV": {"r²SCAN": -0.03, "PBEsol": 0.01, "RPBE": -0.01}, "agreement": "In r²SCAN, PBEsol and RPBE the value is within 0.05 eV of zero."}, "cohesion": {"method": "The cell is parted between its two materials by 13 Å of vacuum, with a dipole correction, and relaxed. The change in the work of separation is the guest's energy on the faces less that in its lowest form at the interface (Rice and Wang's measure), so a positive one strengthens it and a negative one embrittles it. This is ideal brittle parting, with no plasticity, and it matters only as far as the guest gathers there. r²SCAN relaxed 6 of the potential's forms on the faces. Some places that would also draw an added Mo atom out of the perfect crystal aren't counted for an added guest. The two materials stay joined at the cell's second interface.", "lab_check": "This sort missed its lab check, of the sign of a guest's effect on adhesion. With the guest in the lowest form that counted on either face, r²SCAN (in some cases r²SCAN+rVV10) had the right sign in 12 of 13 cases where it lowers a measured adhesion, and in 6 of 11 where it raises one (3 of 11 before we found values on oxides' faces unsound, and stopped counting them). With the guest kept on the wire's face those were 9 of 13 and 9 of 11. Most of the measurements are loose, and a bare face can be far more reactive than a real one.", "doubts": ["Some of these results are doubtful; see the notes after them."], "with_the_guest_on_the_face_of_the_wire": {"form": "in place of Mo, 0.2 Å beneath the outermost plane of the face of Mo", "r²SCAN": {"site_without_the_guest": {"neighbours": "4 Mo at a mean 2.57 Å"}, "guest_to_neighbours_A": {"Mo": [2.68, 2.71, 2.76, 2.78, 2.99, 3.02, 3.11, 3.12]}, "largest_move_of_the_host_A": 0.43, "guest_Bader_charge_e": 0.46, "change_in_work_function_eV": -0.01, "segregation_energy_eV": -1.03}, "change_in_work_of_separation_eV_per_guest": {"r²SCAN": -1.0, "PBEsol": -1.05, "RPBE": -0.9}, "at_this_coverage": {"r²SCAN": {"J_m2": -0.19, "percent_of_the_clean_work": -6.4}}, "agreement": "The methods agree on the sign. In r²SCAN, PBEsol and RPBE it lowers the work of separation of the interface. They span 0.15 eV, or 14% of the largest."}, "with_the_guest_on_the_face_of_the_other_material": {"form": "added, 1.9 Å beyond the outermost plane of the face of TiN", "r²SCAN": {"guest_to_neighbours_A": {"N": [1.94]}, "largest_move_of_the_host_A": 0.09, "guest_Bader_charge_e": 0.39, "change_in_work_function_eV": 0.88, "segregation_energy_eV": 1.88}, "change_in_work_of_separation_eV_per_guest": {"r²SCAN": 1.91, "PBEsol": 1.88, "RPBE": 1.88}, "at_this_coverage": {"r²SCAN": {"J_m2": 0.36, "percent_of_the_clean_work": 12.2}}, "agreement": "The methods agree on the sign. In r²SCAN, PBEsol and RPBE it raises the work of this parting, which isn't the easiest. They span 0.03 eV, or 2% of the largest."}, "notes_on_the_results": {"doubts": ["So its faces are metastable, and the value of a guest that disturbs them is unsure by up to about 1.6 eV."]}}, "structure": {"about": "The lowest form at the interface, relaxed in r²SCAN, in Å, from the guest outwards. The interface is normal to z.", "cell": [[8.186, 0.0, 0.0], [1.819, 10.29, 0.0], [0.0, 0.0, 22.202]], "atoms": "Al 0.00 0.00 0.00; Mo 1.15 -0.15 2.35; Mo -2.66 0.06 0.05; Mo -0.85 -1.29 -2.21; Mo 1.00 1.30 -2.19; Mo 1.00 -2.56 0.08; Mo -0.85 2.63 0.05; Mo 2.80 -0.03 0.09; Mo -1.73 1.29 -2.15; Mo -1.49 1.47 2.21; Mo 1.87 -1.26 -2.12; Mo -1.75 -2.56 0.05; Mo 1.84 2.50 0.10; Mo -0.90 -1.89 2.34; Mo -3.47 -0.64 2.33; Mo 2.62 -2.38 2.31; Mo 3.16 1.86 2.28; Mo 0.52 3.73 2.20; Mo -3.58 -1.27 -2.18; Mo 0.08 0.01 -4.40; Mo 0.08 -3.84 -2.15; Mo -3.59 2.58 0.04; Mo 0.08 3.88 -2.17; Mo 3.70 1.30 -2.16; N 0.86 -0.21 4.48; Ti -1.20 -0.23 4.44; Ti 0.80 1.83 4.35; N -1.25 1.81 4.42; Mo 0.63 -4.38 2.27; Mo -4.40 -2.54 0.03; Ti 0.89 -2.29 4.45; Mo -2.66 0.02 -4.39; Mo -2.65 -3.85 -2.17; Mo -0.83 2.59 -4.38; N -1.14 -2.28 4.50; Mo -2.67 3.87 -2.16; Mo 0.99 -2.56 -4.40; Mo -0.82 -5.13 0.04; Mo 2.79 0.02 -4.40; Mo 2.80 -3.85 -2.18; Mo 2.80 3.88 -2.18; Ti 2.90 -0.25 4.44; Mo -1.75 -2.56 -4.39; Mo -2.93 -3.98 2.24; Mo 1.90 2.58 -4.39; Mo 1.91 -5.11 0.09; Mo -3.07 4.01 2.21; N -3.25 -0.26 4.50; N 2.87 1.83 4.44; Ti -3.28 1.80 4.35; N 2.93 -2.32 4.49; N 0.75 3.88 4.41; Ti -3.19 -2.30 4.43; Ti -1.29 3.88 4.33; Mo -3.57 2.59 -4.39; Ti -1.10 -4.33 4.36; Mo -3.56 -5.14 0.05; N 0.93 -4.37 4.44; Ti 2.80 3.88 4.29; Ti 0.86 -0.22 6.57; N -1.19 -0.24 6.59; N -3.32 3.88 4.41; Mo -4.49 -2.55 -4.38; Mo -0.81 -1.28 -6.60; Mo -0.82 -5.13 -4.40; N 0.80 1.83 6.52; Ti 2.99 -4.36 4.36; Mo 1.01 1.30 -6.65; Ti -1.25 1.82 6.53; Mo -1.75 1.33 -6.58; N -3.14 -4.34 4.43; Mo 1.88 -5.13 -4.40; Mo 1.89 -1.27 -6.66; N 0.90 -2.30 6.59; Ti -1.14 -2.29 6.60; N 2.90 -0.24 6.60; Ti -3.25 -0.24 6.58; Ti 2.86 1.83 6.53; N -3.29 1.82 6.55; Ti 2.94 -2.31 6.58; Ti 0.75 3.87 6.51; Mo -3.59 -1.26 -6.60; Mo -3.58 -5.13 -4.38; Mo 0.07 -3.82 -6.64; Mo 0.08 3.91 -6.59; N -3.20 -2.30 6.59; N -1.29 3.88 6.52; Mo 3.71 1.28 -6.64; Ti 0.94 -4.37 6.54; N -1.11 -4.35 6.55; N 2.81 3.88 6.48; Mo -2.66 3.83 -6.60; Mo -2.65 -3.87 -6.59; Mo 2.77 -3.84 -6.66; Mo 2.80 3.88 -6.69; Ti -3.33 3.88 6.51; N 2.99 -4.36 6.52; Ti -3.15 -4.36 6.53; Mo 0.00 0.03 -8.76; N 0.85 -0.24 8.73; Ti -1.21 -0.23 8.75; Ti 0.79 1.83 8.70; N -1.25 1.82 8.72; Mo -2.59 0.03 -8.69; Ti 0.89 -2.30 8.77; N -1.15 -2.30 8.77; Mo -0.78 2.66 -8.73; Mo -1.81 -2.57 -8.69; Ti 2.90 -0.23 8.77; N 2.85 1.82 8.69; Mo 1.87 2.60 -8.78; N -3.24 -0.24 8.76; Mo 0.98 -2.49 -9.05; Mo 2.81 -0.04 -9.05; N 2.94 -2.30 8.74; Ti -3.28 1.83 8.75; N 0.75 3.88 8.68; Ti -3.19 -2.31 8.75; Ti -1.29 3.88 8.72; N 0.94 -4.36 8.69; Ti -1.12 -4.36 8.75; Ti 2.80 3.88 8.68; Mo -3.59 2.48 -8.94; N -3.33 3.88 8.68; Mo -4.40 -2.56 -8.76; Ti 3.00 -4.37 8.70; N -3.15 -4.36 8.72; Mo -1.80 5.09 -8.73; Mo -0.81 -5.01 -8.94; Mo 1.92 -5.13 -8.78; Ti 0.87 -0.22 10.87; N 0.81 1.82 10.75; N -1.19 -0.23 10.95; Ti -1.28 1.77 10.97; Ti -1.11 -2.27 10.93; N 0.90 -2.33 10.95; N 2.88 -0.21 10.95; Ti 2.86 1.87 10.82; Ti -3.29 -0.27 10.93; Ti 2.92 -2.32 10.87; Ti 0.72 3.82 10.87; N -3.31 1.87 10.91; N -1.29 3.88 10.87; N -3.20 -2.31 10.95; N 2.80 3.88 10.70; Ti 0.93 -4.41 10.82; N -1.09 -4.41 10.91; N 2.98 -4.36 10.75; Ti -3.30 3.93 10.87; Ti -3.12 -4.31 10.97"}, "run_times": ["relaxations with the learned potential PET-MAD, which propose the guest's sites, 3 runs (128 to 150 atoms): 113 to 316 s each on 16 vCPUs (AMD EPYC).", "r²SCAN relaxation, 17 runs (128 to 151 atoms): 151 to 2,154 s each on 8 vCPUs (AMD EPYC, Intel Xeon).", "r²SCAN single point, with a search for lower electronic states, in the DFT code, 2 runs (128 to 150 atoms): 35 to 75 s each on one H200.", "r²SCAN single point, with a search for lower electronic states, in the DFT code, 9 runs (128 to 151 atoms): 600 to 2,428 s each on 16 vCPUs (AMD EPYC, AMD EPYC 9R45, Intel Xeon).", "PBEsol stresses of the perfect crystal, for its lattice, in the DFT code (1 atoms): 5 s on 16 vCPUs (AMD EPYC).", "PBEsol single point, with a search for lower electronic states, in the DFT code, 3 runs (128 to 150 atoms): 24 to 37 s each on one H200.", "PBEsol single point, with a search for lower electronic states, in the DFT code, 2 runs (128 to 150 atoms): 269 to 739 s each on 16 vCPUs (AMD EPYC, Intel Xeon).", "RPBE stresses of the perfect crystal, for its lattice, in the DFT code (1 atoms): 4 s on 16 vCPUs (AMD EPYC).", "RPBE single point, with a search for lower electronic states, in the DFT code, 3 runs (128 to 150 atoms): 24 to 41 s each on one H200.", "RPBE single point, with a search for lower electronic states, in the DFT code, 2 runs (128 to 150 atoms): 164 to 401 s each on 16 vCPUs (AMD EPYC, Intel Xeon).", "r²SCAN relaxation (150 atoms): 21 s on one H200.", "r²SCAN relaxation, 9 runs (150 to 151 atoms): 484 to 1,229 s each on 16 vCPUs (AMD EPYC, Intel Xeon).", "r²SCAN relaxation (150 atoms): 26 s on one H100.", "r²SCAN single point, with a search for lower electronic states, in the DFT code, 5 runs (150 to 151 atoms): 69 to 75 s each on one H100.", "PBEsol single point, with a search for lower electronic states, in the DFT code, 3 runs (150 to 151 atoms): 37 to 41 s each on one H100.", "RPBE single point, with a search for lower electronic states, in the DFT code, 3 runs (150 to 151 atoms): 45 to 51 s each on one H100."]}